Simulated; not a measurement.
{"formula": "Ca3Co2Cu2As4", "space_group": "P-3m1", "property": "band gap", "method": {"name": "HSE06, without phonons or spin–orbit coupling", "program": "dft", "known_error": "In our tests HSE06 closed several narrow gaps, of up to 0.3 eV, and an optical one of 0.75 eV. A zero can also be false where the real crystal has a lower symmetry."}, "notes": ["The run keeps the crystal's symmetry, so it could miss a gap that needs orbitals or charges to order.", "The remaining notes are on the crystal's structure and ground state.", "r²SCAN puts the magnetic metals Cr, Fe and Co too low in energy beside many of their compounds, so one that has been made can seem unstable, most of all where that element is among its competing phases.", "r²SCAN can give a metal moments that are too large, or that the real one lacks, and can choose the wrong order."], "values": {"band_gap_eV": 0.0}, "structure": {"cell": {"a": 4.076, "c": 14.796}, "sites": [["Ca", "1a", 0, 0, 0], ["Ca", "2c", 0, 0, 0.2778], ["Co", "2d", "1/3", "2/3", 0.4415], ["Cu", "2d", "1/3", "2/3", 0.8595], ["As", "2d", "1/3", "2/3", 0.1362], ["As", "2d", "1/3", "2/3", 0.601]], "relaxed_in": "r²SCAN", "starting_structure": "a calculated one from the Alexandria database"}, "ground_state": {"method": "r²SCAN", "program": "dft", "energy_above_hull_meV_per_atom": 39, "band_gap_eV": 0.0, "magnetic_order": "antiferromagnetic"}, "run_times": {"this_property": ["HSE06 single point with band energies (22 atoms, 49 k-points, bands at 10 k-points, spin-polarised): 4.1 min on 32 vCPUs (Intel Xeon).", "HSE06 single point (22 atoms, 49 k-points, spin-polarised): 3.6 min on 32 vCPUs (AMD EPYC).", "Together these used 4.1 vCPU-hours."]}}